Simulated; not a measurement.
{"property": "core-level binding energies and their shifts (XPS)", "surface": "hydroxylated bixbyite In₂O₃(111), with 3.4 bridging OH per nm²", "species": "What this step leaves on the surface.", "step": "Surface group's replacement, on hydroxylated bixbyite In₂O₃(111), with 3.4 bridging OH per nm²: H₂S replaces a surface OH with SH, releasing H₂O", "equation": "OH* + H₂S → SH* + H₂O", "notation": "A star marks what is bound to the surface.", "molecules": ["H₂S, hydrogen sulfide", "H₂O, water"], "structure_from": "r²SCAN+rVV10 in our DFT code relaxed it, after a search with a learned potential. In that functional the step's energy is -0.60 eV, where a negative one is downhill. That doesn't show that the step occurs, and the product may have lower forms.", "series": ["Core levels after a step on several surfaces: H₂S replaces a surface OH with SH, releasing H₂O, changing the surface", "Core levels after a step on hydroxylated bixbyite In₂O₃(111), with 3.4 bridging OH per nm²: HY replaces a surface OH with Y, releasing H₂O, changing the molecule HY"], "slab": "The slab was cut from the bulk crystal, with 3 trilayers, of which the lowest is held. Water was split on it, at places that were sought with the learned potential PET-MAD and ranked in r²SCAN+rVV10. Its back has the same ending, which is held too. Here its cell has 77 O, 48 In, 12 H and S in all, on 1.78 nm², which makes 0.56 of the added species per nm².", "definition": "A binding energy is the energy that takes one electron out of that atom's core shell, with the other electrons relaxed and the nuclei held, as in the main line of an X-ray photoelectron spectrum (XPS). It counts from the clean face's vacuum level, with the substrate's own lines held where they are on the clean face, as spectra are aligned in practice. A measured spectrum counts from the sample's Fermi level, and so lies several eV lower, so it's the distances between the lines here, the substrate's included, that compare with one. A shift is this line less the other, so that a positive one is a higher binding energy. Its initial-state part is the change in the depth of the shell's Kohn–Sham level without a hole, and its final-state part is the rest, which is negative where the hole is better screened. Satellites, multiplets and vibrations are left out.", "method": "Plane-wave PAW DFT in VASP 6.6.1, in r²SCAN, HSE06 and PBEsol, all on that one structure, with a cutoff of 450 eV, real-space projectors, Gaussian smearing of 0.05 eV, the Γ point, and the Coulomb kernel cut off across the vacuum. The PAW files are O, In_d, H and S_GW. Each energy is the difference of two self-consistent total energies, with and without the hole (ΔSCF). The hole is spherical and has no spin, and the rest of the core is frozen. The runs have no spin. The electron leaves the slab. Our own classical correction turns the thin slab, with a hole in every cell, into a thick solid with one hole. It treats the hole as a charge in a layered dielectric (after Komsa and Pasquarello, Phys. Rev. Lett. 110, 095505, 2013), whose permittivity is the slab's own answer to a field in r²SCAN. With a hole the bands' fillings are held, with few or no empty bands, so VASP's warnings of too few bands and of their order are expected. The energy is minimised until a step gains under 3 meV, or for at most 16 steps (twice, if those still gain over 30), in PBEsol from the ground state's orbitals, and then in each other functional from the last one's. That aims at the state which grows out of the ground state, though where the hole pulls an empty level down, electrons can drift into it. Charges are Bader's, from critic2, and count the hole's own. They're only a rough guide to a shift, since a hole makes its atom's basin swell, and the border between two atoms of one element moves easily. So a species' gain of Bader electrons overstates what the hole draws from the slab, most of all where its atom is bonded to the surface. A bond here is a distance within about 0.4 Å of the sum of two covalent radii.", "scale": "The calculation gives only differences, so each functional is made to match one measured line of each element, which no shift depends on: S 2p3/2 at 170.2 eV in H2S gas (as given by Jolly, 1980); In 3d5/2 at 443.9 eV from the Fermi level in indium (as given by the X-Ray Data Booklet), with HSE06 made to match r²SCAN on InMe3 gas instead; O 1s at 539.9 eV in H2O gas (as given by Ozaki et al., 2016). ", "known_errors": "Our lab check was on OH, water and small molecules on oxides, half of them on TiO₂. r²SCAN missed 14 measured shifts between two lines of one element in one sample by 0.30 eV on average, or 11% of their mean size (HSE06 by 0.31 eV and PBEsol by 0.29 eV), and by 1.1 at most, and had the right sign in 14 of the 14 of 0.2 eV or more. It missed 4 distances between lines of unlike elements by 0.34 eV on average, or 0.16% (HSE06 by 0.26 eV and PBEsol by 0.53 eV), and by 0.5 at most. That met our own marks. It had no case like this one, with such a species on this sort of substrate, so these values' errors may be larger. The scale of In is set in a metallic crystal, and carries over to other materials less well. On such scales r²SCAN's binding energies of gases were off from measurements by -0.1 to +0.1 eV for Sn, -1.2 to -0.3 eV for Ti, -1.1 to -0.3 eV for Cr, +0.3 to +0.4 eV for Fe and +0.2 to +0.9 eV for Co (at most 0.3%), and no other element was tested. A distance between such a line and another element's has that error too, and shifts between like compounds should be surer. On the molecules by which we chose the PAW files, r²SCAN's shifts differed on average from those of all-electron PySCF, whose whole core relaxes, by 0.29 eV for S (6%; 6 molecules; 0.05 eV in the final-state part alone), 0.04 eV for In (2%; 3 molecules; 0.08 eV in the final-state part alone) and 0.03 eV for O (2%; 8 molecules; 0.05 eV in the final-state part alone). In tests on a few insulators and semiconductors, a line moved by 0.03 eV on average and 0.16 at most with the holes twice as far apart, at the same coverage (21 holes, in PBEsol); by 0.03 eV on average and 0.10 at most with a thicker slab (9 holes, in PBEsol); by 0.01 eV on average and 0.08 at most with a finer k-mesh (15 holes, in PBEsol); by 0.03 eV on average and 0.13 at most with a cutoff of 600 eV and exact projectors (9 holes, in r²SCAN). Between our thin slabs of one compound, the distance of the substrate's own lines from each other varies by up to about 0.4 eV (0.7 in SrTiO₃). No shift of a surface species from a free molecule was checked against measurements, and such a one also has the error of the face's vacuum level. The lines are for this coverage, and include the field of the species in the other cells. In three PBEsol tests outside metals, a quarter of the coverage moved a line by 0.14 to 0.37 eV, or 14 to 27% of the species' change to the vacuum level. A line also depends on its structure: bonds 0.02 Å shorter moved one molecule's Hf 4f by 0.22 eV.", "substrate": {"about": "Its own lines are of a hole on one atom near the clean slab's middle, which is only 4 Å under its outermost atoms, moved by their initial-state shifts to the mean of that element's atoms there.", "binding_energy_eV": {"In 3d5/2": {"r²SCAN": 448.24, "HSE06": 448.26, "PBEsol": 448.19}, "O 1s": {"r²SCAN": 533.87, "HSE06": 533.83, "PBEsol": 534.06}}, "standard_deviation_of_those_atoms'_levels_in_r²SCAN_eV": {"In": 0.26, "O": 0.22}, "electronic_permittivity_in_the_slab's_middle_in_r²SCAN": 4.4, "change_of_the_vacuum_level_from_the_clean_face's_in_r²SCAN_eV": 0.23}, "lines": [{"line": "S 2p3/2", "atom": "S1", "which_is": "S in SH, bonded to H, and to 2 In of the surface", "atoms_like_it_with_itself": 1, "bond_lengths_ang": {"H": [1.34], "surface In": [2.68, 2.73]}, "height_over_the_clean_face's_outermost_heavy_atom_ang": 0.6, "binding_energy_eV": {"r²SCAN": 166.46, "HSE06": 166.47, "PBEsol": 166.52}, "shifts": [{"from": "free H2S's S bonded to 2 H", "eV": {"r²SCAN": -3.74, "HSE06": -3.73, "PBEsol": -3.68}, "initial-state_part_in_r²SCAN_eV": -1.03, "final-state_part_in_r²SCAN_eV": -2.71}], "in_r²SCAN": {"bader_charge_without_and_with_the_hole_e": [-0.47, -0.31], "species'_gain_of_bader_electrons_with_the_hole": 0.39, "correction_for_the_hole's_images_already_included_eV": 1.85}}, {"line": "In 3d5/2", "atom": "In2", "which_is": "surface In bonded to 5 O, and to S of the species", "atoms_like_it_with_itself": 2, "bond_lengths_ang": {"O": [2.14, 2.17, 2.2, 2.23, 2.3], "species S": [2.73]}, "height_over_the_clean_face's_outermost_heavy_atom_ang": -1.4, "binding_energy_eV": {"r²SCAN": 448.45, "HSE06": 448.46, "PBEsol": 448.39}, "shifts": [{"from": "the substrate's own line", "eV": {"r²SCAN": 0.21, "HSE06": 0.2, "PBEsol": 0.2}, "initial-state_part_in_r²SCAN_eV": 0.21, "final-state_part_in_r²SCAN_eV": 0.0}], "in_r²SCAN": {"bader_charge_without_and_with_the_hole_e": [1.87, 2.25], "range_of_the_like_atoms'_initial-state_shifts_from_this_one_eV": [0.0, 0.14], "correction_for_the_hole's_images_already_included_eV": 1.7}}], "agreement_of_the_functionals": {"shifts_whose_sign_they_agree_on": 2, "shifts_whose_sign_they_disagree_on": 0, "their_mean_span": "0.03 eV, or 2% of the shifts' mean size"}, "clean_face's_top_atoms'_binding_energies_in_r²SCAN_eV": ["In bonded to 6 O, 1.2 Å deep: 448.66", "In bonded to 5 O, 1.3 Å deep: 448.44", "In bonded to 5 O, 1.7 Å deep: 448.78"], "structure": {"about": "In Å, with z along the outward normal. The atoms with lines are numbered, and the rest of the species and the slab's nearest atoms follow.", "cell_ang": [[14.324, 0.0, 0.0], [-7.162, 12.405, 0.0], [0.0, 0.0, 21.0]], "atoms": ["S1 0.00 0.00 0.00", "In2 -1.81 0.61 -1.95", "H -0.05 1.18 0.63", "O -3.73 -0.22 -1.52", "O 0.04 1.39 -2.77", "O -2.04 2.72 -1.40", "O -2.21 0.63 -4.14", "O -1.54 -1.62 -2.46", "In 1.81 0.77 -1.82", "O 1.82 2.87 -1.27", "In -3.69 -2.15 -2.33", "In -0.12 3.54 -1.84", "In -0.32 1.77 -4.79", "O 1.68 -1.17 -2.79", "In -1.65 -1.34 -4.83"]}, "run_times": ["the ground state of a slab in VASP, in PBEsol and then r²SCAN and then HSE06, with its answer to a field (138 atoms): 3,698 s on 16 vCPUs (AMD EPYC).", "a core hole of a slab in VASP, in PBEsol and then r²SCAN and then HSE06, 2 runs (138 atoms): 2,768 to 2,845 s each on 16 vCPUs (AMD EPYC)."]}